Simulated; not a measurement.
{"fragment": "CH3OH", "formula": "CH4O", "covered_by": "F*, 4 in the cell, or 3.9 a nm²", "face": "Ir(111)", "about": "Part of a network of reactions for the thermal atomic layer deposition of Ir on itself. The slab was cut from the crystal at rev-vdW-DF2's lattice (a = 3.859 Å), and is 11.1 Å thick, with its lowest 67% of atoms held. In rev-vdW-DF2's tests of this slab with Cl, CO and an adatom, a finer k-mesh than the energies' moved an energy of adsorption by up to 0.02 eV (1.0%), a wider cell (where the site was the same) by 0.05 eV (2.3%), and more held layers by 0.06 eV (2.9%), where the percentages are of those energies' mean size.", "method": "Plane-wave PAW DFT in our DFT code. rev-vdW-DF2 made the structures and vibrations, from starts that learned potentials proposed, and r²SCAN+rVV10, optB88-vdW and RPBE are single points on those structures. optB88-vdW is close kin to rev-vdW-DF2, so their agreement shows little. RPBE has no dispersion, so it binds large fragments too weakly, to the slab and to each other. A star marks what is adsorbed. Energies are electronic, with no zero-point energy unless they say so. PET-MAD ran with D3 dispersion. The slab is Ir96, with its lowest 64 atoms held, in a cell of 1.03 nm² by 27.5 Å, with a dipole correction. Its k-mesh is 2×2 shifted for structures and 3×3 shifted for energies, which are extrapolated from a Gaussian smearing of 0.2 eV. Each energy had a search for lower electronic states. rev-vdW-DF2's also tested for a magnet, and the other methods have spin only where it found one. In a bond or a structure the slab's atoms are marked (s) and the layer's (l), and z is from the slab's highest atom under the layer alone. Atoms count as bonded within 1.22 times the sum of their covalent radii plus 0.1 Å, and hollows of different stacking aren't told apart. Wavenumbers are with the slab held still, so by the reduced mass the stretch of a bond to one of its atoms is too low, by up to about half where that atom is much the lighter. The layer is held still too, so the stretch of a heavy atom's bond to one of its light atoms can be several times too low. The layer's copies are spectators, and whatever the equation names is added to them. Every structure has that same count, which stay whole on the slab but are arranged anew, and its energy is taken against the layer alone, as its own search arranged it, which needn't be the lowest way. What is added can squeeze the spectators into the rest of a small cell, which can cost more than on a wide face at this coverage. Only a metal atom that is added, bare or in a complex, may bond to spectators, and not if one of its ligands is their like. Any other bond to one counts as another species, and so as another step. Whether such a layer would form, or last at a process's temperature, isn't tested here.", "the_layer_alone_in_rev-vdW-DF2": {"copies_by_their_bonds": {"F to 1 Ir": 4}}, "known_errors": ["Against 9 binding energies of H, O and small molecules on Ru, Rh and Ir, derived from measurements, the mean absolute error was 0.33 eV (29% of the mean size) in rev-vdW-DF2, 0.49 (43%) in r²SCAN+rVV10, 0.33 (29%) in optB88-vdW and 0.29 (25%) in RPBE. In rev-vdW-DF2, all of them were too strong. RPBE's error is mostly that of NH₃ and two alkanes, which it binds too weakly or not at all. In rev-vdW-DF2, 7 differences between them of over 0.2 eV (0.61 on average) were 25% off, and 100% had the right sign. So rev-vdW-DF2 missed our pass mark (0.2 eV and 25%, with differences under 50% off and 85% right in sign). Trends between faces are barely tested. No measured case had a halogen, a precursor or a large ligand, or was on Mo or a compound.", "That check is of clean faces. Among spectators only two values were checked, water's binding among O on Ru and CO's barrier to burning among O on Rh (with 0.44 of a layer, against the measured 0.5), and the mean absolute error was 0.18 eV (20% of the mean size) in rev-vdW-DF2, 0.33 (37%) in r²SCAN+rVV10, 0.18 (21%) in optB88-vdW and 0.27 (30%) in RPBE. These are too few for a pass.", "A lower arrangement may exist. A fragment that is no step's reactant has seldom had such a start.", "Of 161 random states and tops on covered faces, a search twice as long from another seed found one lower by over 0.1 eV for 29 (18%), by 1.12 eV at most, and only a higher one for 25. It found one for 1 of the 2 that had none.", "In 14 random cases with no spin in the narrower cells, VASP's r²SCAN+rVV10 gave the saddles' heights over their two ends within 0.008 eV of this program's on average (1.0% of their mean size), and 0.04 eV at worst."], "search": "The learned potential PET-MAD relaxed 56 starts, and then 32 changes to the lowest. Another learned potential relaxed the lowest again. DFT relaxed 4 of the proposed structures.", "reaction": "CH3OH(g) → CH3OH*", "its_energy_eV": {"covered": {"rev-vdW-DF2": -1.55, "r²SCAN+rVV10": -1.8, "optB88-vdW": -1.58, "RPBE": -0.7, "range": "1.10 eV, 78% of their mean size (0.25 eV without RPBE)", "signs": "agree"}, "clean": {"rev-vdW-DF2": -0.71, "r²SCAN+rVV10": -0.9, "optB88-vdW": -0.73, "RPBE": -0.04}}, "rise_from_the_clean_face_eV": {"rev-vdW-DF2": -0.84, "r²SCAN+rVV10": -0.91, "optB88-vdW": -0.86, "RPBE": -0.66, "range": "0.25 eV, 31% of their mean size (0.07 eV without RPBE)", "signs": "agree"}, "in_rev-vdW-DF2": {"bonded": "O to 1 Ir", "bonded_on_the_clean_face": "O to 1 Ir", "bonds_to_the_slab_Å": {"O5–Ir(s)": [2.12]}, "own_bonds_Å": {"C1–H2": 1.1, "C1–H3": 1.1, "C1–H4": 1.1, "C1–O5": 1.45, "O5–H6": 1.02}, "bader_charge_e": 0.19, "bader_charges_e": {"C1": 0.44, "H2": 0.06, "H3": 0.04, "H4": 0.05, "O5": -1.05, "H6": 0.65}, "work_function_eV": {"the_layer_alone": 6.85, "with_it": 5.99}, "wavenumbers_cm-1": "98 146 188 218 242 396 866 966 1123 1133 1363 1408 1416 1435 2814 2942 3025 3037", "to_the_nearest_spectators_Å": ["H6–F(l) 1.53", "H2–F(l) 2.34", "H3–F(l) 3.74"], "structure_Å": "C1 0.00 0.00 3.02; H2 0.03 -1.08 2.81; H3 -1.01 0.40 2.88; H4 0.35 0.19 4.04; O5 0.87 0.72 2.11; H6 1.86 0.54 2.28; Ir(s) 0.69 0.60 0.01; F(l) 3.35 0.64 1.99; F(l) 2.05 -1.87 1.95; F(l) -4.63 0.64 1.94"}, "run_times": ["a search for a fragment's layers with the learned potential PET-MAD (118 atoms): 2,085 s on 16 vCPUs (AMD EPYC).", "anneals by molecular dynamics, and relaxations with a learned potential, and not DFT (100 atoms): 118 s on one shared H100.", "relaxations with a learned potential, and not DFT, 2 runs (100 to 106 atoms): 1 to 2 s each on one shared H100.", "rev-vdW-DF2 relaxation of a slab in our DFT code, 8 runs (100 to 106 atoms): 71 to 397 s each on 16 vCPUs (AMD EPYC, Intel Xeon).", "rev-vdW-DF2 single point on a slab in our DFT code, with a search for lower electronic states, 3 runs (100 to 106 atoms): 67 to 608 s each on 16 vCPUs (AMD EPYC, Intel Xeon).", "a search for a fragment's poses with the learned potential PET-MAD (102 atoms): 256 s on 16 vCPUs (AMD EPYC).", "a search for a fragment's poses among spectators with the learned potential PET-MAD (106 atoms): 358 s on 16 vCPUs (Intel Xeon).", "r²SCAN+rVV10 single point on a slab in our DFT code, with a search for lower electronic states, 2 runs (100 to 106 atoms): 230 to 1,204 s each on 16 vCPUs (AMD EPYC, Intel Xeon).", "optB88-vdW single point on a slab in our DFT code, with a search for lower electronic states, 2 runs (100 to 106 atoms): 64 to 122 s each on 16 vCPUs (AMD EPYC, Intel Xeon).", "RPBE single point on a slab in our DFT code, with a search for lower electronic states, 2 runs (100 to 106 atoms): 48 to 62 s each on 16 vCPUs (AMD EPYC).", "rev-vdW-DF2 force constants of an adsorbate by finite differences in our DFT code (106 atoms): 2,781 s on 16 vCPUs (Intel Xeon)."]}